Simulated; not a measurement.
{"material": "amorphous Zn₃₅In₂₂Si₂₂Sn₂₁ oxide", "family": "amorphous oxide semiconductors", "design": {"base": "Zn", "second": "Si", "second_percent": 22, "third": "Sn", "third_percent": 21, "fourth": "In", "fourth_percent": 22}, "nominal_atomic_percent": {"In": 8.66, "O": 60.63, "Si": 8.66, "Sn": 8.27, "Zn": 13.78}, "method": "One cell of this glass, which learned potentials quenched from the melt and DFT then relaxed. One cell's values scatter about the glass's. Springs kept the hot anions from pairing. So fast a quench leaves more disorder than a real glass has, and the composition may really crystallise or unmix. VASP then calculated the cells in r²SCAN+rVV10 at one k-point, without spin. A cell counts as relaxed if no force is over 0.15 eV/Å. A learned potential proposes how the ions follow a strain or a field, and directions in which it slides are pinned. That can leave one cell's modulus a fifth too high. The moduli are Voigt's averages, an upper bound. Neighbours are counted within 1.32 times the cation's usual distance to its three nearest anions, and their means are over the cations. The mean bond length averages each kind of bond's median. The formation energy is from the elements' crystals and molecules, whose runs had their own cutoff and k-meshes, with no correction. The electrons' responses are plain r²SCAN's. ε∞ is from our DFT code, by perturbation theory on a 3×3×3 mesh, with the cells as VASP had relaxed them. The ions' part of κ is VASP's, with Born charges from a finite field at one k-point. The spectrum is VASP's, of independent electrons on a 3×3×3 mesh, with the empty bands raised by HSE06's shift. Tauc's line is fitted where α is 30,000 to 200,000 per cm, and no gap is given where it ends well below the cells' lowest transitions. The index is at 633 nm, from our DFT code's ε∞, with that spectrum's dispersion.", "check_against_measurements": {"summary": "Against measurements on dense films and bulk glasses of oxides and oxynitrides, this method's mean error, and its root-mean-square error in a change, were: density 1% low and 5% (45 cases); Young's modulus 18% low and 21% (29 cases); index 1% high and 3% (34 cases); dielectric constant κ 3% low and 37% (76 cases); Tauc gap 13% low and 23% (31 cases, and 1 with no value). Over amorphous materials of all sorts, they were 1% high and 2% for 50 bond lengths, and 1% high and 13% for 53 coordination numbers. No formation energy or thermal conductivity was compared. Those cases had ε∞ from VASP's finite field at one k-point, so the index and κ with our DFT code's ε∞ haven't been compared with measurements.", "properties": {"density": {"bar": "met", "least_change_taken_as_resolved": "12%"}, "Young's modulus": {"bar": "missed, with an error in a change of 21% (23% among films), against a bar of 11% and 64% for predicting no change", "least_change_taken_as_resolved": "26%"}, "refractive index": {"bar": "missed, with an error in a change of 4.1% among films, against a bar of 3.5% and 19% for predicting no change", "least_change_taken_as_resolved": "7%"}, "dielectric constant κ": {"bar": "missed, with an error in a change of 37% (45% among films), against a bar of 15% and 90% for predicting no change", "least_change_taken_as_resolved": "57%"}, "mean bond length": {"bar": "missed, with an error in a change of 2.7% among films, against a bar of 2% and 22% for predicting no change", "least_change_taken_as_resolved": "4%"}, "mean coordination number": {"bar": "missed, with an error in a change of 13% (15% among films), against a bar of 10% and 69% for predicting no change", "least_change_taken_as_resolved": "17%"}}}, "atoms_in_the_cell": {"In": 8, "O": 62, "Si": 9, "Sn": 9, "Zn": 14}, "density_g_per_cm3": 5.171, "youngs_modulus_gpa": 90.904, "mean_coordination": 4.85, "mean_bond_length_angstrom": 1.977, "formation_energy_ev_per_atom": -1.996, "static_dielectric_constant": 10.613, "refractive_index": 1.911, "bulk_modulus_gpa": 68.922, "shear_modulus_gpa": 35.505, "electronic_dielectric_constant": 3.53, "hse06_gap_between_levels_at_gamma_ev": 2.989, "failures": [], "structure_from_the_learned_potential": {"cubic_cell_side_angstrom": 11.034, "positions_angstrom": {"In": [[7.857, 10.485, 3.362], [9.788, 7.807, 1.981], [5.353, 0.836, 9.177], [2.465, 8.589, 5.516], [2.238, 8.504, 1.742], [5.836, 10.431, 6.156], [8.024, 8.053, 6.316], [2.096, 5.601, 8.491]], "O": [[9.224, 9.117, 7.822], [9.407, 10.981, 10.244], [6.572, 10.432, 8.189], [6.786, 6.528, 4.794], [7.927, 6.994, 2.143], [7.525, 3.447, 0.174], [7.904, 6.38, 7.51], [3.615, 4.523, 3.692], [1.218, 7.406, 4.236], [10.255, 3.283, 3.032], [8.78, 4.146, 6.018], [0.309, 0.839, 3.133], [6.298, 4.085, 8.95], [7.081, 1.472, 2.49], [3.517, 10.274, 6.048], [1.753, 1.285, 10.92], [3.902, 6.993, 4.984], [3.477, 10.72, 8.629], [1.887, 1.292, 7.115], [0.41, 4.293, 7.629], [3.017, 4.271, 7.038], [6.304, 6.073, 0.44], [2.102, 7.081, 10.071], [4.982, 1.077, 0.178], [6.872, 9.74, 1.632], [6.857, 2.477, 5.13], [4.017, 2.452, 9.118], [4.86, 2.381, 3.391], [10.949, 2.206, 5.4], [2.248, 4.359, 10.281], [0.522, 9.598, 9.358], [5.118, 8.625, 11.028], [9.48, 1.035, 7.297], [10.661, 6.627, 8.717], [9.763, 5.117, 1.167], [0.367, 10.183, 0.895], [3.398, 6.821, 1.717], [5.589, 4.627, 6.324], [5.906, 0.151, 4.26], [8.961, 3.985, 9.046], [10.237, 5.905, 3.551], [5.409, 8.228, 3.319], [9.71, 8.433, 10.941], [4.639, 3.742, 0.72], [10.241, 6.87, 6.056], [5.738, 8.332, 6.141], [1.832, 7.515, 7.237], [9.593, 9.285, 3.335], [1.971, 9.889, 3.287], [2.673, 2.276, 2.109], [1.243, 4.777, 2.148], [1.082, 5.003, 5.111], [4.459, 6.127, 8.889], [7.824, 9.865, 5.447], [3.063, 10.199, 0.824], [0.531, 9.701, 6.058], [7.16, 4.234, 3.041], [0.623, 7.257, 1.344], [7.389, 1.724, 9.164], [2.557, 2.41, 4.761], [9.064, 1.111, 4.238], [4.713, 1.243, 6.947]], "Si": [[0.169, 6.292, 4.838], [10.402, 1.915, 3.863], [5.462, 7.506, 4.753], [3.277, 0.425, 7.165], [7.608, 3.312, 9.558], [6.215, 1.679, 3.839], [10.472, 9.839, 10.643], [3.352, 2.938, 3.476], [10.711, 4.726, 2.438]], "Sn": [[1.734, 0.456, 1.792], [9.607, 5.202, 7.619], [6.192, 7.834, 1.498], [0.055, 8.359, 7.655], [7.103, 4.542, 4.981], [8.465, 10.954, 8.53], [7.774, 5.078, 1.393], [3.178, 2.686, 10.909], [1.444, 3.283, 6.19]], "Zn": [[0.162, 9.953, 4.035], [6.116, 5.839, 7.909], [8.665, 2.12, 5.962], [3.948, 7.61, 10.016], [5.096, 4.966, 10.371], [0.122, 7.083, 10.506], [3.853, 5.134, 5.531], [4.742, 3.281, 7.551], [6.064, 2.42, 1.15], [2.484, 5.988, 3.244], [2.222, 5.669, 0.62], [0.143, 0.495, 6.617], [5.141, 10.391, 0.915], [2.178, 10.614, 10.011]]}}, "structure_relaxed_by_dft": {"cubic_cell_side_angstrom": 11.002, "positions_angstrom": {"In": [[7.847, 10.449, 3.364], [9.774, 7.791, 1.99], [5.324, 0.823, 9.167], [2.471, 8.567, 5.5], [2.255, 8.472, 1.729], [5.808, 10.398, 6.137], [8.019, 8.017, 6.287], [2.126, 5.594, 8.462]], "O": [[9.196, 9.096, 7.795], [9.358, 10.948, 10.224], [6.536, 10.381, 8.175], [6.789, 6.518, 4.784], [7.913, 6.969, 2.142], [7.497, 3.432, 0.179], [7.883, 6.37, 7.513], [3.638, 4.507, 3.671], [1.21, 7.4, 4.221], [10.204, 3.275, 3.022], [8.77, 4.143, 5.993], [0.313, 0.838, 3.122], [6.261, 4.066, 8.925], [7.08, 1.457, 2.473], [3.504, 10.265, 6.008], [1.717, 1.281, 10.886], [3.886, 6.96, 4.958], [3.466, 10.676, 8.587], [1.876, 1.311, 7.107], [0.414, 4.296, 7.61], [3.019, 4.252, 7.019], [6.307, 6.062, 0.413], [2.098, 7.077, 10.037], [4.947, 1.087, 0.196], [6.872, 9.705, 1.638], [6.83, 2.468, 5.112], [3.978, 2.43, 9.092], [4.844, 2.35, 3.348], [10.914, 2.203, 5.39], [2.196, 4.347, 10.242], [0.513, 9.573, 9.335], [5.125, 8.618, 10.986], [9.448, 1.037, 7.296], [10.612, 6.618, 8.696], [9.752, 5.095, 1.135], [0.344, 10.147, 0.908], [3.419, 6.793, 1.714], [5.592, 4.62, 6.304], [5.879, 0.135, 4.239], [8.93, 3.96, 9.015], [10.204, 5.885, 3.53], [5.399, 8.203, 3.307], [9.667, 8.392, 10.915], [4.592, 3.758, 0.72], [10.202, 6.86, 6.034], [5.703, 8.301, 6.136], [1.835, 7.484, 7.212], [9.577, 9.25, 3.356], [1.996, 9.863, 3.277], [2.657, 2.262, 2.095], [1.258, 4.747, 2.153], [1.087, 4.993, 5.087], [4.433, 6.126, 8.854], [7.792, 9.83, 5.437], [3.051, 10.164, 0.803], [0.544, 9.677, 6.057], [7.111, 4.227, 3.017], [0.636, 7.23, 1.347], [7.35, 1.706, 9.142], [2.553, 2.404, 4.749], [9.034, 1.097, 4.234], [4.71, 1.253, 6.925]], "Si": [[0.164, 6.282, 4.819], [10.368, 1.907, 3.853], [5.448, 7.482, 4.741], [3.267, 0.441, 7.133], [7.576, 3.292, 9.531], [6.201, 1.662, 3.817], [10.424, 9.805, 10.62], [3.345, 2.924, 3.456], [10.689, 4.705, 2.419]], "Sn": [[1.727, 0.443, 1.781], [9.58, 5.188, 7.607], [6.18, 7.806, 1.487], [0.061, 8.337, 7.639], [7.094, 4.527, 4.959], [8.425, 10.912, 8.507], [7.763, 5.064, 1.378], [3.141, 2.685, 10.878], [1.438, 3.279, 6.18]], "Zn": [[0.181, 9.926, 4.037], [6.094, 5.833, 7.889], [8.635, 2.112, 5.957], [3.932, 7.631, 9.977], [5.067, 4.973, 10.34], [0.123, 7.05, 10.481], [3.856, 5.097, 5.511], [4.747, 3.268, 7.534], [6.026, 2.431, 1.163], [2.496, 5.976, 3.259], [2.229, 5.655, 0.621], [0.138, 0.495, 6.612], [5.143, 10.372, 0.935], [2.16, 10.594, 9.959]]}}, "run_times": ["r²SCAN response to a field in our DFT code, 4 runs (97 to 102 atoms): 25 to 31 s each on one H100."]}